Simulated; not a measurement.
{"formula": "Th3N4", "space_group": "R-3m", "property": "electronic permittivity and Born charges", "method": {"name": "HSE06 perturbation theory, with the ions held, on the structure from r²SCAN", "program": "dft", "known_error": "In our tests of HSE06 on 19 crystals without moments, the electronic permittivity was typically 2% from the measured one, and at worst 35% too low."}, "notes": ["Those differ slightly, which adds to the error of any difference between the runs, and can by itself fail a check.", "The indices and the reflectance, at normal incidence, hold well below the gap and above the vibrations, and the polarisability is by Clausius and Mossotti's relation. A single permittivity is a mean over directions, and the single index and the reflectance follow from the mean electronic permittivity. The principal indices are listed lowest first, and the birefringence is their spread.", "Tensors have x along a and y in the plane of a and b, and a Born tensor is that of the atom at its site's listed position, with a row for each direction of the field. An element's sites are numbered in the structure's order.", "The structure's stability wasn't tested in HSE06.", "The values leave out spin–orbit coupling.", "The remaining notes are on the crystal's structure and ground state.", "The gap in r²SCAN is typically 20 to 30% too narrow, by our tests."], "caution": "Some of these results are doubtful; see the notes after them.", "values": {"electronic_permittivity": 7.51, "refractive_index": 2.74, "principal_refractive_indices": [2.683, 2.769, 2.769], "birefringence": 0.086, "reflectance_below_the_gap": 0.217, "electronic_polarisability_Å3_per_formula_unit": 19.4, "electronic_permittivity_tensor": [[7.67, 0, 0], [0, 7.67, 0], [0, 0, 7.2]], "born_charges_e": [{"site": "Th1", "mean": 5.54, "tensor": [[5.86, 0, 0], [0, 5.86, 0], [0, 0, 4.89]]}, {"site": "Th2", "mean": 5.18, "tensor": [[5.41, 0, 0], [0, 5.41, 0], [0, 0, 4.72]]}, {"site": "N1", "mean": -3.96, "tensor": [[-4.22, 0, 0], [0, -4.22, 0], [0, 0, -3.45]]}, {"site": "N2", "mean": -3.99, "tensor": [[-4.12, 0, 0], [0, -4.12, 0], [0, 0, -3.72]]}]}, "structure": {"cell": {"a": 3.874, "c": 27.468}, "sites": [["Th", "3a", 0, 0, 0], ["Th", "6c", 0, 0, 0.2219], ["N", "6c", 0, 0, 0.1325], ["N", "6c", 0, 0, 0.377]], "relaxed_in": "r²SCAN", "starting_structure": "a measured one from the Crystallography Open Database"}, "ground_state": {"method": "r²SCAN", "program": "dft", "energy_above_hull_meV_per_atom": 0, "magnetic_order": "none"}, "notes_on_the_results": {"notes": ["The field's k-mesh was a little too coarse. So HSE06's response is corrected by two thirds of the change that r²SCAN shows from that mesh to a converged one, since HSE06's electronic permittivity changed by about that share in our tests. Uncorrected, the mean electronic permittivity is 7.40."]}, "run_times": {"this_property": ["HSE06 single point (7 atoms, 49 k-points): 8 s on 16 vCPUs (Intel Xeon).", "HSE06 DFPT permittivity and Born charges with their ground state (7 atoms, 49 k-points): 4.6 min on 16 vCPUs (Intel Xeon).", "r²SCAN DFPT permittivity and Born charges with their ground state (7 atoms, 49 k-points): 95 s on 4 vCPUs (Intel Xeon).", "r²SCAN DFPT permittivity and Born charges with their ground state (7 atoms, 121 k-points, further k-points of its own for the field's response): 20 s on 4 vCPUs (AMD EPYC).", "Together these used 83 vCPU-minutes."]}}